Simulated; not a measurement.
{"formula": "La6PdAg2", "space_group": "Amm2", "property": "relaxed structure and formation energy", "method": {"name": "r²SCAN", "program": "dft", "known_error": "On alloys and other crystals with few anions or none in our tests, it missed measured formation enthalpies by 0.05 eV per atom and volumes by 1.5% on average. Its competing phases and elements may have used any of our builds. Put on one zero, their energies agreed within 0.13 meV per atom in nine of ten, but about one magnetic run in fifty ended in another state."}, "notes": ["A learned potential took the relaxation's first steps, and DFT finished it. No distortion of lower symmetry was looked for, except any that an order of spins or orbitals brings, so the crystal may be unstable against one.", "The hull is built from a list of measured and predicted phases of these elements, in the same method. Most of those were relaxed by a learned potential and then loosely by DFT, which in a few left the potential's cell as it was.", "In our tests the cohesive energies of 22 transition metals missed by 0.4 eV per atom on average, and a compound carries its elements' errors in proportion.", "The states at the Fermi level are averaged over about 0.1 eV.", "A label such as La1 counts that element's sites, in the structure's order.", "The formation energy is relative to double hcp La, fcc Pd (ferromagnetic in r²SCAN, unlike the real metal; the moments lower that metal by about 10 meV per Pd atom) and fcc Ag.", "Our list of phases has no other structure of this formula, so none was compared."], "caution": "Some of these results are doubtful; see the notes after them.", "values": {"formation_energy_eV_per_atom": -0.281, "energy_above_hull_meV_per_atom": 37, "cohesive_energy_eV_per_atom": 4.0, "band_gap_eV": 0.0, "states_at_fermi_level_per_eV_per_atom": 0.92, "unenhanced_sommerfeld_coefficient_mJ_per_K2_per_mol_of_atoms": 2.18, "density_g_per_cm3": 6.98, "volume_Å3_per_atom": 30.53, "magnetic_order": "ferromagnetic", "kind_of_order_is_decided_in_this_method": false, "net_moment_μB_per_formula_unit": 1.47, "dimensions_of_bonding": 3, "is_polar": true, "nearest_neighbours_Å": {"La–Pd": 2.96, "La–Ag": 3.32}, "neighbours": {"La1": "4 Ag at 3.34 Å, 8 La (2 at 3.57, 4 at 3.83 and 2 at 3.99 Å) and 1 Pd at 3.58 Å", "La2": "2 Pd at 3.00 Å (83° apart), 2 Ag at 3.46 Å and 10 La (2 at 3.57, 6 at 3.76 and 2 at 3.99 Å)", "La3": "4 Ag (2 at 3.32 and 2 at 3.39 Å), 8 La at 3.67 to 3.99 Å and 1 Pd at 3.73 Å", "La4": "2 Pd at 2.96 Å (85° apart), 2 Ag at 3.36 and 3.46 Å and 10 La at 3.67 to 3.99 Å", "Pd": "9 La (6 at 2.96 to 3.00 and 3 at 3.58 to 3.73 Å)", "Ag": "9 La at 3.32 to 3.46 Å"}, "shortest_distances_of_other_pairs_Å": {"Pd–Pd": 3.99, "Ag–Ag": 3.99}, "lowest_mixture_of_other_formulas": [{"formula": "La2Ag", "space_group": "Pnma", "share_of_atoms": 0.556, "formation_energy_eV_per_atom": -0.181, "structure_is_by_analogy": true}, {"formula": "La7Pd3", "space_group": "P6_3mc", "share_of_atoms": 0.37, "formation_energy_eV_per_atom": -0.534, "structure_is_from": "the Materials Project"}, {"formula": "LaAg", "space_group": "Pnma", "share_of_atoms": 0.074, "formation_energy_eV_per_atom": -0.268, "structure_is_by_analogy": true}], "energy_above_that_mixture_meV_per_atom": 37}, "structure": {"cell": {"a": 3.988, "b": 15.681, "c": 8.788}, "sites": [["La", "2a", 0, 0, 0], ["La", "2b", 0.5, 0, 0.3371], ["La", "4d", 0, 0.2026, 0.3709], ["La", "4e", 0.5, 0.1251, 0.7019], ["Pd", "2a", 0, 0, 0.5927], ["Ag", "4e", 0.5, 0.1657, 0.0768]], "relaxed_in": "r²SCAN", "before_relaxation": {"source": "a calculated one from the Alexandria database", "space_group": "P-62m", "cell": {"a": 8.977, "c": 3.878}, "sites": [["La", "3f", 0.407, 0, 0], ["La", "3g", 0.747, 0, 0.5], ["Pd", "1a", 0, 0, 0], ["Ag", "2d", "1/3", "2/3", 0.5]]}}, "notes_on_the_results": {"notes": ["The crystal's relaxation began in space group P-62m with 9 atoms in the primitive cell, and didn't keep that symmetry.", "The magnetic order is undecided, since the lowest states are too close to rank with confidence. DFT often gives a metal weak moments that the real one lacks, so this one's may not be real."]}, "run_times": {"relaxation_and_ground_state": ["The learned potential PET-MAD, first guess at the structure, which DFT may not use (9 atoms): 13 s on 4 vCPUs (AMD EPYC).", "r²SCAN single point, 9 runs (9 atoms): from 12 s (144 k-points, light settings) to 90 s (144 k-points, spin-polarised, light settings) on 4 vCPUs (AMD EPYC), summing to 7.9 min.", "r²SCAN single point, 7 runs (spin-polarised): from 30 s (9 atoms, 144 k-points, light settings) to 2.6 min (18 atoms, 234 k-points) on 16 vCPUs (AMD EPYC), summing to 9.2 min.", "r²SCAN relaxation, 4 runs (spin-polarised): from 66 s (9 atoms, 225 k-points, 6 steps) to 3.0 min (9 atoms, 250 k-points, 7 steps) on 16 vCPUs (AMD EPYC), summing to 9.4 min.", "r²SCAN single point with band energies (9 atoms, 468 k-points, bands at 144 k-points, spin-polarised): 1.8 min on 16 vCPUs (AMD EPYC).", "Together these used 6.0 vCPU-hours."]}}